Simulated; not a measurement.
{"step": "Al(N(CH3)2)(EtCp)* → Al(EtCp)* + N(CH3)2*", "abbreviations": {"EtCp": "ethylcyclopentadienyl, C7H9"}, "face": "IrAl(110)", "about": "Part of a network of reactions for the thermal atomic layer deposition of IrAl on itself. The slab was cut from the crystal at rev-vdW-DF2's lattice (a = 3.006 Å), and is 6.5 Å thick, with its lowest 50% of atoms held and Al and Ir outermost. In rev-vdW-DF2 it had the lowest surface energy, by only 1 to 3%, of 8 endings of 5 low-index faces that aren't polar, each in its smallest cell, at chemical potentials midway between those of the film's equilibria with its two neighbouring solids. In rev-vdW-DF2's tests of this slab with Cl, CO and an adatom, a finer k-mesh than the energies' moved an energy of adsorption by up to 0.04 eV (2.2%), a wider cell (where the site was the same) by 0.02 eV (1.0%), and more held layers by 0.08 eV (4.1%), where the percentages are of those energies' mean size.", "method": "Plane-wave PAW DFT in our DFT code. rev-vdW-DF2 made the structures and vibrations, from starts that learned potentials proposed, and r²SCAN+rVV10, optB88-vdW and RPBE are single points on those structures. optB88-vdW is close kin to rev-vdW-DF2, so their agreement shows little, and RPBE has no dispersion, so it binds large fragments too weakly. A star marks what is adsorbed. Each fragment is alone in its cell on a clean face, where a film that grows is crowded and rough. Energies are electronic, with no zero-point energy unless they say so. The slab is Al56Ir56, with its lowest 56 atoms held, in a cell of 1.79 nm² by 25 Å, with a dipole correction. Its k-mesh is 2×2 shifted for structures and 2×2 shifted for energies, which are extrapolated from a Gaussian smearing of 0.2 eV. Each energy had a search for lower electronic states. rev-vdW-DF2's also tested for a magnet, and the other methods have spin only where it found one. Wavenumbers are with the slab held still, so by the reduced mass the stretch of a bond to one of its atoms is too low, by up to about half where that atom is much the lighter. Reactants and products are each at their lowest found, and apart, from runs that aren't among those timed here. Atoms count as bonded within 1.22 times the sum of their covalent radii plus 0.1 Å, and hollows of different stacking aren't told apart.", "search": "The learned potential PET-MAD began 18 scans and 40 guesses with the bonds half made, and refined the lowest, which it also tried at 24 other places. Another learned potential climbed from 32 copies of the lowest tops. A second search began from a low pose of Al(N(CH3)2)(EtCp)* that DFT had relaxed, and DFT also tried pulling that apart. DFT tried 3 of the lowest paths, and a lower one may exist. Moves between sites and conformers are taken to be faster than the step. One calculator jumped between all these structures, which is the likely cause of any warning on its trajectory's energy.", "known_errors": ["Against 15 barriers of small molecules on Ru, Rh, Ir and NiAl, derived from measurements (three are those of functionals that match molecular beams, one of them RPBE), the mean absolute error was 0.41 eV (46% of the mean size) in rev-vdW-DF2, 0.50 (55%) in r²SCAN+rVV10, 0.35 (39%) in optB88-vdW and 0.16 (18%) in RPBE. On average rev-vdW-DF2 put the 7 from the gas 0.56 eV (77%) too low, the 5 splittings on the surface 0.29 eV (31%) too low and the 3 recombinations 0.28 eV (22%) too high. In rev-vdW-DF2, 29 differences between them of over 0.2 eV (0.87 on average) were 58% off, and 86% had the right sign. So rev-vdW-DF2 missed our pass mark (0.2 eV and 25%, with differences under 50% off and 85% right in sign). RPBE met it. Trends between faces are barely tested. No measured case had a halogen, a precursor or a large ligand, or was on Mo or a silicide.", "In all 26 whole reactions that were checked against tabulated enthalpies (of metal halides, carbonyls and RuO₄), all four methods put the way from the gaseous precursor to the film too far uphill, by a mean 1.6 to 1.9 eV a molecule (47% to 57% of the mean size). Their spread doesn't show this error, and how it's shared among the steps is unknown.", "A random 162 steps were searched again on PET-MAD alone, about three times as hard and from another seed. In rev-vdW-DF2 its top was over 0.1 eV lower (about 14% of a typical barrier) in 24, and that much higher in 11. Only 10 of the lower ones were converged saddles that lead to the products, and those were at most 0.5 eV lower.", "As a test of the program alone, VASP made r²SCAN+rVV10 single points on the same structures for 1099 steps of smaller fragments without spin. Its barriers differed from our DFT code's by a mean 0.004 eV (0.6% of their mean size), and by at most 0.03."], "outcome": "The top is a saddle that was converged on DFT's forces, with a negative curvature along its mode. DFT relaxations from its two sides gave the structures before and after it. Those could stop at 0.05 eV/Å, so either may be a shelf and no true minimum.", "top_above_the_reactants_eV": {"rev-vdW-DF2": 1.06, "r²SCAN+rVV10": 1.27, "optB88-vdW": 0.81, "RPBE": 0.86, "range": "0.46 eV, 46% of their mean size (0.46 eV without RPBE)"}, "reaction_energy_eV": {"rev-vdW-DF2": 0.32, "r²SCAN+rVV10": 0.4, "optB88-vdW": 0.15, "RPBE": 0.01, "range": "0.39 eV, 177% of their mean size (0.25 eV without RPBE)", "signs": "too near zero to tell"}, "rates": {"about": "By transition-state theory, at kT/h over the highest in free energy of the top and the two sides, with no tunnelling, diffusion or count of equivalent paths. Where two fragments meet, a constant is per site, and is to be multiplied by both coverages. The adsorbate's atoms vibrate harmonically on a rigid slab, with imaginary modes and those under 50 cm⁻¹ raised to that, which understates the entropy of what is loosely bound.", "°C": [200, 300, 400], "forward": {"rev-vdW-DF2_zero_point_change_to_the_top_eV": 0.02, "rev-vdW-DF2_prefactor_over_the_top_at_300_°C_per_s": "1.1e+13", "log10_rate_constant_per_s": {"rev-vdW-DF2": [1.5, 3.6, 5.0], "r²SCAN+rVV10": [-0.7, 1.7, 3.4], "optB88-vdW": [4.2, 5.8, 6.9], "RPBE": [3.6, 5.3, 6.5], "range": [4.9, 4.1, 3.5], "range_without_RPBE": [4.9, 4.1, 3.5]}}, "backward": {"rev-vdW-DF2_zero_point_change_to_the_top_eV": -0.02, "rev-vdW-DF2_prefactor_over_the_top_at_300_°C_per_s": "5.4e+12", "log10_rate_constant_per_s": {"rev-vdW-DF2": [5.0, 6.4, 7.4], "r²SCAN+rVV10": [3.7, 5.3, 6.4], "optB88-vdW": [5.9, 7.1, 8.0], "RPBE": [3.9, 5.5, 6.6], "range": [2.2, 1.8, 1.6], "range_without_RPBE": [2.2, 1.8, 1.6]}}}, "in_rev-vdW-DF2": {"apart": {"Al(N(CH3)2)(EtCp)*": "Al to 2 Al and 2 Ir; C to 1 Ir (×4); C to 1 Al", "Al(EtCp)*": "Al to 2 Al and 2 Ir", "N(CH3)2*": "N to 1 Al and 1 Ir"}, "along_the_path": {"before": {"eV_against_the_top_on_the_structures_mesh": -0.72, "parting_Al1–N22_Å": 1.95, "bonded": "Al to 2 Al and 2 Ir; N to 1 Al"}, "top": {"eV_against_the_top_on_the_structures_mesh": 0.0, "parting_Al1–N22_Å": 2.78, "bonded": "Al to 2 Al and 2 Ir; N to 1 Al"}, "after": {"eV_against_the_top_on_the_structures_mesh": -0.49, "parting_Al1–N22_Å": 3.6, "bonded": "Al to 2 Al and 2 Ir; N to 1 Al and 1 Ir"}}, "at_the_top": {"bonds_to_the_slab_Å": {"Al1–Ir(s)": [2.5, 2.56], "Al1–Al(s)": [2.8, 2.9], "N22–Al(s)": [1.94]}, "own_bonds_Å": {"C2–C6": 1.53, "Al1–C9": 2.35, "C6–C9": 1.5, "Al1–C10": 2.17, "C9–C10": 1.43, "Al1–C12": 2.19, "C10–C12": 1.44, "Al1–C14": 2.39, "C12–C14": 1.42, "Al1–C16": 2.46, "C9–C16": 1.43, "C14–C16": 1.41, "C18–N22": 1.46, "N22–C23": 1.46}, "bader_charge_e": 0.51, "bader_charges_e": {"Al1": 1.93, "C2": 0.03, "C6": 0.06, "C9": -0.15, "C10": -0.31, "C12": -0.28, "C14": -0.17, "C16": -0.16, "C18": 0.31, "N22": -1.29, "C23": 0.32}, "work_function_eV": {"clean": 5.18, "with_it": 4.49}, "d_band_centre_of_the_bonded_atoms_when_clean_eV": -1.7, "largest_move_of_a_slab_atom_Å": 0.28, "wavenumbers_cm-1": "147i 42 53 67 77 93 105 141 159 169 182 194 222 225 244 246 261 292 315 328 414 460 483 587 595 618 753 782 786 832 845 883 905 906 974 1012 1019 1045 1046 1055 1059 1062 1102 1117 1196 1200 1213 1248 1300 1341 1358 1361 1376 1390 1399 1400 1414 1424 1431 1442 1448 1452 1467 2857 2869 2896 2913 2926 2930 2931 2933 2959 2995 3015 3110 3128 3144 3155", "structure_Å": "Al1 0.00 0.00 1.89; C2 3.22 1.09 3.90; H3 3.27 0.37 3.07; H4 4.18 1.63 3.92; H5 3.14 0.52 4.84; C6 2.05 2.05 3.72; H7 2.21 2.64 2.80; H8 2.04 2.78 4.55; C9 0.71 1.40 3.65; C10 0.37 0.06 4.02; H11 1.05 -0.68 4.45; C12 -1.04 -0.13 3.82; H13 -1.61 -1.03 4.03; C14 -1.56 1.10 3.32; H15 -2.59 1.27 3.02; C16 -0.50 2.02 3.22; H17 -0.58 3.03 2.81; C18 2.46 -2.64 2.84; H19 2.70 -3.70 3.03; H20 2.40 -2.14 3.83; H21 3.30 -2.20 2.28; N22 1.20 -2.50 2.11; C23 0.14 -3.17 2.87; H24 0.31 -4.26 2.93; H25 0.10 -2.78 3.91; H26 -0.85 -2.99 2.41; Al(s) -1.26 1.69 -0.09; Al(s) 1.25 -1.92 0.27; Ir(s) -1.21 -0.95 -0.16; Ir(s) 1.23 0.75 -0.15"}}, "notes": ["Whatever has over nine atoms other than H is in a wider cell than the rest. Each energy is taken against its own cell's clean slab."], "doubts": ["Some of these results are doubtful; see the notes after them."], "notes_on_the_results": {"doubts": ["Al(N(CH3)2)(EtCp)* has a ring that lies on the slab, and holds its Al by only one carbon, so it's well on the way to splitting."]}, "run_times": ["a search for a fragment's poses with the learned potential PET-MAD (138 atoms): 1,161 s on 16 vCPUs (AMD EPYC).", "a search for a step's saddles with the learned potential PET-MAD, 2 runs (138 atoms): 1,102 to 2,671 s each on 16 vCPUs (AMD EPYC).", "rev-vdW-DF2 search for a saddle and its ends in our DFT code, with the learned potential PET-MAD choosing the steps, 4 runs (138 atoms): 803 to 4,080 s each on 16 vCPUs (AMD EPYC, Intel Xeon).", "rev-vdW-DF2 relaxation of a slab in our DFT code (112 atoms): 81 s on 16 vCPUs (AMD EPYC).", "rev-vdW-DF2 single point on a slab in our DFT code, with a search for lower electronic states, 3 runs (112 to 138 atoms): 57 to 543 s each on 16 vCPUs (AMD EPYC).", "r²SCAN+rVV10 single point on a slab in our DFT code, with a search for lower electronic states, 2 runs (112 to 138 atoms): 245 to 293 s each on 16 vCPUs (AMD EPYC, Intel Xeon).", "optB88-vdW single point on a slab in our DFT code, with a search for lower electronic states, 2 runs (112 to 138 atoms): 64 to 75 s each on 16 vCPUs (AMD EPYC).", "RPBE single point on a slab in our DFT code, with a search for lower electronic states, 2 runs (112 to 138 atoms): 50 to 102 s each on 16 vCPUs (AMD EPYC, Intel Xeon).", "searches for saddles and their ends with a learned potential, and not DFT (138 atoms): 40 s on one shared H100.", "rev-vdW-DF2 force constants of an adsorbate by finite differences in our DFT code, 5 runs (138 atoms): 867 to 1,807 s each on 16 vCPUs (AMD EPYC, Intel Xeon)."]}